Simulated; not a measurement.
{"material": "Pnma NiGe(101) on Fm-3m Ir₂P(111)", "family": "joints between two conductors", "design": {"substrate": "Ir2P", "film": "NiGe", "fit": 1}, "method": "One abrupt interface between two stoichiometric slabs in vacuum, at 0 K, with the film strained to the substrate. Indices are on the axes of each space group's standard setting. Each crystal was relaxed beforehand in r²SCAN+rVV10 in VASP. The learned potential PET-MAD ranked its faces and endings, and with D3 chose the arrangement, and but for magnetic metals and some other magnets set the film's thinning and inner displacements and each slab's far face, which DFT holds as they are. r²SCAN+rVV10 in our DFT code (PAW, 480 eV, dipole correction) relaxed up to 6 Å on each side of the interface, and the same atoms of each slab alone, for up to three pairs of endings. The values are those of the pair with the highest work of separation less the cost of its two cuts, which is the potential's less what the bare slabs gain in DFT.", "check_against_measurements": {"summary": "The works were compared with published values for 30 pairs. The 6 pairs of solid elements, whose values rest on estimated surface energies, were 0.27 J/m² off (root mean square), but the 24 of a metal on a carbide, nitride or boride, mostly measured as liquid drops and then raised by 28% (the median by which the solid metals' calculated surface energies exceed their liquids' measured surface tensions), were 1.3 J/m² too high on average, and their differences hardly beat predicting none (1.15 against 1.26 J/m²). The work functions of 41 faces, nearly all of elements, were 0.31 eV off, and 0.11 eV too low on average. Works between other compounds, and the distance, are unchecked. About a fifth of the library was added after this comparison: most of its magnets, ordered alloys and semimetals, every crystal of over 24 atoms, and those with Pr, Nd or a noble gas.", "properties": {"work of separation": {"bar": "missed, with an error in a change of 1.18 J/m², against a bar of 0.45 and 1.44 for predicting no change", "least_change_taken_as_resolved": "1.45 J/m²"}, "contact potential": {"bar": "missed, with an error in a change of 0.41 eV, against a bar of 0.30 and 0.82 for predicting no change", "least_change_taken_as_resolved": "0.45 eV"}}}, "warnings": ["Nothing tests how far the two crystals would react in time, or whether this interface could be grown. Other faces, endings or oxygen contents can give very different values."], "substrate": {"formula": "Ir2P", "space_group": "Fm-3m", "lattice_lengths_A": [5.531, 5.531, 5.531], "face": "(111)", "cells_in_the_ending": 1, "outer_planes_before_relaxing": "Ir, P at 0.8 Å, Ir at 1.6 Å", "on_the_relaxed_bare_face": "each element's outermost atom lies at a depth of 0.0 Å for Ir and 0.7 Å for P", "bare_work_function_eV": 5.06}, "film": {"formula": "NiGe", "space_group": "Pnma", "lattice_lengths_A": [5.315, 3.426, 5.777], "face": "(101)", "cells_in_the_ending": 1, "outer_planes_before_relaxing": "Ge, Ni₂Ge at 0.8 Å, Ni₂Ge at 2.3 Å", "on_the_relaxed_bare_face": "each element's outermost atom lies at a depth of 0.0 Å for Ge and 0.8 Å for Ni", "note": "The lattice lengths are the unstrained crystal's, and the bare levels the strained film's.", "bare_work_function_eV": 4.98}, "fit": "2 cells of NiGe(101) on 4 of Ir₂P(111), with [010] along [1-21], in 53.0 Å² and 96 atoms; the film is strained by −0.4% and −1.1% in the plane and +0.7% along its normal", "values": {"work_of_separation_J_per_m2": 3.14, "shortest_distance_across_A": 2.46, "contact_potential_eV": -0.09}, "standard_errors": {"work_of_separation_J_per_m2": 0.04, "contact_potential_eV": 0.12, "shortest_distance_across_A": 0.05}, "definitions": {"work_of_separation_J_per_m2": "The energy to part the interface into two relaxed slabs, with the film still strained.", "shortest_distance_across_A": "The shortest distance between an atom of the substrate and one of the film.", "contact_potential_eV": "The film's work function less the substrate's, on the bare faces that join.", "standard_errors": "Rough allowances for tied endings, a field in a slab, charge in r²SCAN's bands or a semimetal's gap on the k-mesh. They aren't statistical, and leave out the method's own error."}, "search": ["the learned potential PET-MAD, with D3's dispersion, relaxed 32 placings of 2 pairs of endings, and has a work of separation of 3.43 J/m² for this one", "Ir₂P ends, before relaxing and in one cell of its face, in Ir, P at 0.8 Å, Ir at 1.6 Å", "NiGe ends, before relaxing and in one cell of its face, in Ge, Ni₂Ge at 0.8 Å, Ni₂Ge at 2.3 Å"], "other_endings": ["in the same DFT with NiGe ending in Ni₂Ge, Ge at 0.8 Å, Ge at 1.6 Å, Ni₂Ge at 2.4 Å, which ranks 0.06 J/m² behind: contact potential −0.32 eV and work of separation 3.21 J/m², with a bare work function of 4.74 eV for NiGe and Ni–Ir nearest across (its joined cell's furthest atom, of Ni, moved 0.64 Å)", "another pair of endings ties with the first, in this ranking or in the potential's alone, so its values could have come first"], "bonding": "shortest distance across 2.46 Å (Ge–Ir, the film's atom first); contacts within 1.17 times their covalent radii and 0.7 Å of both atoms' shortest: Ge–Ir 15.1 per nm² at 2.46–2.69 Å, Ni–Ir 11.3 per nm² at 2.56–2.92 Å, Ge–P 1.9 per nm² at 2.61 Å", "structure": {"cell_A": [[0.0, 6.774, 0.0], [-7.822, 0.0, 0.0], [0.0, 0.0, 38.4]], "symbols": "Ir P Ir Ir P Ir Ir P Ir Ir P Ir Ir P Ir Ir P Ir Ir P Ir Ir P Ir Ir P Ir Ir P Ir Ir P Ir Ir P Ir Ir P Ir Ir P Ir Ir P Ir Ir P Ir Ge Ge Ni Ni Ni Ni Ge Ge Ge Ge Ni Ni Ni Ni Ge Ge Ge Ge Ni Ni Ni Ni Ge Ge Ge Ge Ni Ni Ni Ni Ge Ge Ge Ge Ni Ni Ni Ni Ge Ge Ge Ge Ni Ni Ni Ni Ge Ge", "substrate_atoms": 48, "positions_from_the_learned_potential_A": [[-3.91, 2.25, 7.48], [-7.82, 6.77, 8.14], [-1.95, 1.13, 9.04], [-7.82, 6.77, 10.58], [-1.96, 1.13, 11.4], [-3.91, 2.26, 12.19], [-1.96, 1.12, 13.79], [-3.92, 2.26, 14.57], [-7.82, 6.77, 15.38], [-3.94, 2.28, 16.99], [-3.97, 0.03, 17.78], [-1.96, 1.09, 18.5], [-5.86, 5.64, 7.48], [-1.95, 3.38, 8.14], [-3.91, 4.51, 9.04], [-1.95, 3.39, 10.58], [-3.91, 4.52, 11.4], [-5.87, 5.64, 12.19], [-3.91, 4.52, 13.79], [-5.86, 5.65, 14.58], [-1.96, 3.37, 15.36], [-5.86, 5.67, 17.0], [-5.85, 3.4, 17.78], [-3.91, 4.52, 18.67], [-7.82, 2.25, 7.48], [-3.91, 6.77, 8.14], [-5.86, 1.13, 9.04], [-3.91, 6.77, 10.58], [-5.87, 1.13, 11.4], [0.0, 2.26, 12.19], [-5.87, 1.14, 13.79], [-7.81, 2.26, 14.56], [-3.93, 0.02, 15.4], [-7.79, 2.25, 16.96], [-7.82, 0.02, 17.74], [-5.89, 1.11, 18.77], [-1.95, 5.64, 7.48], [-5.86, 3.38, 8.14], [-7.82, 4.51, 9.04], [-5.87, 3.39, 10.58], [-7.82, 4.52, 11.4], [-1.96, 5.64, 12.19], [-0.0, 4.51, 13.79], [-1.96, 5.65, 14.56], [-5.86, 3.41, 15.4], [-1.97, 5.63, 16.94], [-1.93, 3.41, 17.67], [-7.78, 4.5, 18.56], [-1.5, 1.12, 30.92], [-4.81, 1.12, 30.34], [-3.13, 2.81, 30.16], [-7.12, 1.12, 30.0], [-5.46, 2.81, 28.7], [-1.63, 1.12, 28.57], [-7.79, 2.81, 28.55], [-3.18, 2.82, 27.86], [-5.25, 1.12, 27.04], [-0.62, 1.12, 26.35], [-6.78, 2.81, 26.26], [-2.92, 1.12, 26.2], [-1.21, 2.79, 24.75], [-5.17, 1.12, 24.69], [-3.53, 2.81, 24.6], [-6.7, 2.8, 23.91], [-0.95, 1.12, 23.08], [-4.15, 1.12, 22.34], [-2.51, 2.84, 22.42], [-6.46, 1.12, 22.21], [-4.77, 2.85, 20.84], [-0.8, 1.14, 20.82], [-7.05, 2.88, 20.45], [-2.54, 2.89, 20.13], [-1.5, 4.5, 30.92], [-4.81, 4.51, 30.34], [-3.13, 6.2, 30.16], [-7.12, 4.51, 30.0], [-5.46, 6.2, 28.7], [-1.63, 4.51, 28.57], [-7.79, 6.2, 28.55], [-3.18, 6.2, 27.86], [-5.25, 4.51, 27.04], [-0.62, 4.51, 26.35], [-6.78, 6.2, 26.26], [-2.92, 4.51, 26.2], [-1.21, 6.23, 24.74], [-5.18, 4.51, 24.7], [-3.53, 6.21, 24.6], [-6.7, 6.21, 23.9], [-0.94, 4.51, 23.17], [-4.2, 4.51, 22.41], [-2.51, 6.18, 22.4], [-6.48, 4.5, 22.27], [-4.77, 6.17, 20.82], [-0.94, 4.5, 20.92], [-7.05, 6.14, 20.44], [-2.5, 6.07, 20.1]], "relaxed_positions_A": [[-3.91, 2.25, 7.48], [-7.82, 6.77, 8.14], [-1.95, 1.13, 9.04], [-7.82, 6.77, 10.58], [-1.96, 1.13, 11.4], [-3.91, 2.26, 12.19], [-1.95, 1.12, 13.8], [-3.92, 2.26, 14.58], [-7.81, 6.77, 15.4], [-3.95, 2.3, 17.04], [-3.96, 0.04, 17.79], [-1.97, 1.09, 18.54], [-5.86, 5.64, 7.48], [-1.95, 3.38, 8.14], [-3.91, 4.51, 9.04], [-1.95, 3.39, 10.58], [-3.91, 4.52, 11.4], [-5.87, 5.64, 12.19], [-3.91, 4.53, 13.8], [-5.86, 5.66, 14.59], [-1.97, 3.36, 15.37], [-5.86, 5.67, 17.04], [-5.87, 3.4, 17.8], [-3.91, 4.51, 18.74], [-7.82, 2.25, 7.48], [-3.91, 6.77, 8.14], [-5.86, 1.13, 9.04], [-3.91, 6.77, 10.58], [-5.87, 1.13, 11.4], [0.0, 2.26, 12.19], [-5.87, 1.14, 13.8], [-7.82, 2.26, 14.58], [-3.92, 0.03, 15.42], [-7.79, 2.26, 16.99], [-7.82, 0.01, 17.75], [-5.91, 1.11, 18.81], [-1.95, 5.64, 7.48], [-5.86, 3.38, 8.14], [-7.82, 4.51, 9.04], [-5.87, 3.39, 10.58], [-7.82, 4.52, 11.4], [-1.96, 5.64, 12.19], [-0.0, 4.52, 13.8], [-1.96, 5.65, 14.58], [-5.86, 3.42, 15.4], [-1.97, 5.63, 16.97], [-1.93, 3.41, 17.68], [-7.79, 4.5, 18.62], [-1.45, 1.11, 30.98], [-4.76, 1.11, 30.41], [-3.08, 2.81, 30.23], [-7.07, 1.11, 30.06], [-5.41, 2.81, 28.77], [-1.58, 1.11, 28.64], [-7.74, 2.81, 28.61], [-3.12, 2.81, 27.93], [-5.19, 1.11, 27.1], [-0.56, 1.11, 26.41], [-6.73, 2.81, 26.32], [-2.87, 1.11, 26.26], [-1.2, 2.77, 24.81], [-5.15, 1.11, 24.76], [-3.52, 2.8, 24.65], [-6.68, 2.78, 23.96], [-0.93, 1.11, 23.12], [-4.12, 1.11, 22.37], [-2.5, 2.84, 22.48], [-6.43, 1.11, 22.26], [-4.77, 2.84, 20.87], [-0.78, 1.12, 20.85], [-7.05, 2.86, 20.5], [-2.52, 2.88, 20.17], [-1.45, 4.5, 30.98], [-4.76, 4.5, 30.41], [-3.08, 6.19, 30.23], [-7.07, 4.5, 30.06], [-5.41, 6.19, 28.77], [-1.58, 4.5, 28.64], [-7.74, 6.19, 28.61], [-3.12, 6.19, 27.93], [-5.19, 4.5, 27.1], [-0.56, 4.5, 26.41], [-6.73, 6.19, 26.32], [-2.87, 4.5, 26.26], [-1.2, 6.23, 24.81], [-5.17, 4.5, 24.79], [-3.51, 6.19, 24.64], [-6.68, 6.2, 23.96], [-0.91, 4.5, 23.24], [-4.19, 4.51, 22.45], [-2.49, 6.16, 22.46], [-6.47, 4.49, 22.33], [-4.76, 6.16, 20.85], [-0.92, 4.48, 21.0], [-7.03, 6.12, 20.51], [-2.45, 6.05, 20.15]], "largest_force_eV_per_A": 0.028}, "run_times": ["structure search with the learned potential PET-MAD and D3 (96 atoms): 240 s on 16 vCPUs (AMD EPYC).", "r²SCAN+rVV10 relaxation of a slab in our DFT code, 5 runs (48 to 96 atoms): 71 to 451 s each on 16 vCPUs (AMD EPYC).", "r²SCAN+rVV10 single point of a slab in our DFT code, 5 runs (48 to 96 atoms): 47 to 222 s each on 16 vCPUs (AMD EPYC, Intel Xeon)."]}